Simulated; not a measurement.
{"formula": "Be4H7Br", "space_group": "Pmn2_1", "property": "orbital make-up of the electronic states", "method": {"name": "r²SCAN, with Löwdin's projections of the states", "program": "our DFT code", "known_error": "In our tests on 61 crystals, our DFT code and VASP agreed within 0.05 eV on a centre and 1 point on a share nine times in ten, but another choice of orbitals often changes a share by 10 to 60% of itself, and typically moves a centre by 0.1 eV, or by 0.3 for an early metal's d and 0.7 for a metal's p."}, "notes": ["Our DFT code projects the states on free atoms' orbitals, made orthogonal by Löwdin's method, and our own script averages over energy, so counts and shares are approximate.", "A shell's centre is the mean energy of the middle 80% of its filled states, over all its element's atoms, and its marks are the means around their 10% and 90% points. Its count includes its share of the bonds, so a formally empty shell has one too.", "Energies are from the valence-band top, and states are counted down to −12 eV, or −17 for Br 4p. A shell may have gaps between its marks, so its centre is a mean and needn't be a level. Weight in a distant band can pull a mark far out, and the centre too.", "The shares of the highest filled and the lowest empty state are means over any states that are degenerate with them. Those within 0.3 eV can differ, since a flatter band nearby can outweigh that state.", "These states are calculated without spin–orbit coupling, which would split Br 4p.", "The remaining notes are on the crystal's structure and ground state.", "The gap in r²SCAN is typically 20 to 30% too narrow, by our tests."], "caution": "Some of these results are doubtful; see the notes after them.", "values": {"filled_shells": {"H 1s": {"electrons_per_atom": 1.1, "centre_eV": -2.79, "lower_mark_eV": -5.5, "upper_mark_eV": -1.0}, "Br 4p": {"electrons_per_atom": 5.2, "centre_eV": -1.35, "lower_mark_eV": -3.8, "upper_mark_eV": -0.2}}, "shares_within_0.3_eV_of_the_valence_band_top_percent": {"Br 4p": 71, "H 1s": 20, "the rest": 9}, "shares_within_0.3_eV_of_the_conduction_band_bottom_percent": {"H 1s": 6, "Br 4p": 3, "the rest": 90}, "shares_of_the_highest_filled_state_percent": {"Br 4p": 71, "H 1s": 20, "the rest": 9}, "shares_of_the_lowest_empty_state_percent": {"H 1s": 5, "Br 4p": 3, "the rest": 92}}, "structure": {"cell": {"a": 11.958, "b": 4.741, "c": 4.32}, "sites": [["Be", "4b", 0.0947, 0.0033, 0], ["Be", "4b", 0.2472, 0.6672, 0.2873], ["H", "2a", 0, 0.8667, 0.8456], ["H", "4b", 0.1464, 0.8043, 0.1999], ["H", "4b", 0.1656, 0.1259, 0.7728], ["H", "4b", 0.2224, 0.5695, 0.596], ["Br", "2a", 0, 0.3029, 0.2754]], "relaxed_in": "r²SCAN", "starting_structure": "a calculated one from the Alexandria database"}, "ground_state": {"method": "r²SCAN", "program": "our DFT code", "energy_above_hull_meV_per_atom": 37, "magnetic_order": "none"}, "notes_on_the_results": {"notes": ["The rest of the states lies in shells that aren't named, such as most elements' outer s, or in no orbital, as between the atoms. At the conduction-band bottom it is so large that the named shells are a poor description."]}, "run_times": {"this_property": ["Our DFT code, r²SCAN single point with density of states (24 atoms, 108 k-points, 780-point k-mesh for the density of states): 38 s on 16 vCPUs (Intel Xeon)."]}}